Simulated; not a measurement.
{"material": "amorphous SiO₂/largely crystalline HfO₂ with an oxide layer of 50% Al and 50% La", "family": "dipole layers between amorphous silica and largely crystalline hafnia", "design": {"dopant": "Al", "codopant": "La", "share": 50}, "added_cations_1e14_per_cm2": {"Al": 3.63, "La": 3.63}, "method": "Learned potentials made this structure. NEP89 quenched the two films, and PET-MAD relaxed them, and then, with every mass set to 25 u, melted the middle of the stack at 5000 K, held it at 3200 K for 4.5 ps, cooled it to 1400 K in 9 ps and then to 100 K, and relaxed it. r²SCAN at 500 eV (PAW, Γ point, dipole correction) then relaxed it for up to 12 steps, towards 0.12 eV/Å. Atoms tagged 0 stayed where the potentials put them, and those tagged 2 moved as one body. The undoped stacks' and crystalline oxides' values were calculated beforehand in the DFT code, with the same PAW files. A threshold shift is the vacuum step of a blank, which is the same stack with a layer of HfO₂, less this stack's.", "check_against_measurements": "This method missed its check: for six elements, differences between mean shifts were 0.32 V off, where 0.25 was allowed and predicting no change gives 0.44. That supports a large change's direction, and not its size. The other quantities are unchecked. Measured with Al alone, in other stacks: +40 mV for each 10¹⁴/cm² (Suarez-Segovia et al., IEEE Electron Device Letters), and +0.12 V for 0.56 nm of its oxide (Zheng et al., IEEE Transactions on Electron Devices, 2022).", "limits": "There is no silicon channel, gate metal or fixed charge, and the layer was put at the interface by hand. The potentials have no explicit long-range electrostatics. PET-MAD's energies favour large dipoles more than r²SCAN's do, so it probably exaggerates differences between layers. The slab's free faces can set its gap. The melt's height is fixed by an assumed volume for each oxide, which the added thickness mostly repeats.", "note": "This is one small glass. Its step scatters from glass to glass by 0.6 to 1.2 V, depending on the layer, so only the mean of many is a prediction. A state's shares are as the DFT code divides it among the atoms, and another division would give other shares.", "zero_of_the_shifts": "The blank only adds HfO₂ to HfO₂, which should shift nothing, yet its vacuum step lies 0.26 ± 0.05 V from that of the stack with no layer, for an unknown cause. So the zero of these shifts is unsure by about that much, and those from the blank were mostly more negative than the measured ones.", "threshold_shift_of_all_cells_V": {"mean": -0.405, "standard_error": 0.08, "cells": 128, "mean_from_the_stack_with_no_layer": -0.14}, "r2SCAN": {"vacuum_step_hafnia_less_silica_eV": -1.073, "slab_gap_eV": 4.47, "highest_filled_state_shares": {"O": 0.94, "Si": 0.02, "Hf": 0.01, "Al": 0.01, "La": 0.02}, "lowest_empty_state_shares": {"O": 0.4, "Si": 0.0, "Hf": 0.6, "Al": 0.0, "La": 0.0}, "threshold_shift_V": -0.545, "largest_force_left_eV_per_angstrom": 0.086, "dopants": {"Al": {"effective_coordination_number": 3.93, "oxygen_bond_angstrom": 1.763, "share_of_its_oxygens_on_Si": 0.36, "share_of_its_oxygens_on_Hf": 0.57}, "La": {"effective_coordination_number": 5.62, "oxygen_bond_angstrom": 2.45, "share_of_its_oxygens_on_Si": 0.38, "share_of_its_oxygens_on_Hf": 0.57}}, "Si_O_Si_bridges": 42, "oxygens_on_one_Si": 12, "O_O_bonds": 0}, "structure_from_the_learned_potentials": {"cell_angstrom": [10.5, 10.5, 29.0], "elements": "O O O O O O Si Si O Si Si O Si Si O O O Si O O O O O Si O Si O O O O O O Si O O Si Si Si O Si O O O O Si O O O Si O O Si Si Si O Si O O O Si O Si O O O Si O O O Si O O O Hf O Hf O O Hf O O O O O Hf Hf O O O O O O Hf O Hf O O O O Hf O O O O O O Hf Hf Hf Hf O O Hf O O O Hf Hf O O O Hf O O O Hf Hf Hf O Hf O O O Hf Hf O O Hf O O O O O Hf O O Al O O O O Al La La La Al O O O O Al O La O", "tags": "01001011010111000000111110000110010111011001010100001110001000111111111121122112221212221211211211112221111212112222212221212222212112111211211111111111111111111111", "positions_angstrom": [[6.141, 8.973, 7.362], [10.379, 3.277, 12.009], [9.391, 1.949, 9.121], [10.166, 5.298, 6.315], [0.904, 7.913, 10.059], [6.963, 2.756, 8.474], [8.343, 3.192, 9.238], [0.684, 1.01, 14.201], [1.742, 6.793, 5.543], [4.209, 10.193, 10.575], [8.683, 5.002, 6.922], [8.795, 0.452, 11.18], [8.788, 3.574, 12.245], [4.236, 6.414, 14.13], [5.403, 3.307, 6.516], [3.148, 7.397, 7.72], [1.824, 9.548, 8.045], [3.17, 6.574, 6.316], [3.683, 3.306, 8.494], [4.172, 9.455, 9.111], [5.464, 9.333, 11.271], [7.973, 2.842, 13.404], [9.116, 7.029, 10.786], [3.799, 2.802, 10.034], [4.757, 6.75, 10.687], [0.199, 6.823, 6.066], [8.494, 9.266, 6.638], [4.538, 7.1, 5.587], [6.724, 8.22, 5.066], [4.494, 1.337, 10.302], [1.602, 1.572, 12.981], [7.877, 6.436, 6.7], [0.592, 8.653, 8.632], [2.333, 2.805, 10.746], [10.077, 9.801, 9.115], [9.033, 0.419, 9.586], [10.493, 7.667, 11.394], [5.387, 7.8, 11.785], [7.638, 0.006, 8.876], [7.887, 6.272, 11.478], [9.575, 0.912, 17.928], [3.407, 5.007, 6.567], [8.854, 4.558, 8.495], [0.745, 6.695, 12.414], [5.357, 8.448, 6.005], [8.513, 5.187, 12.512], [4.016, 9.436, 6.347], [0.373, 2.276, 15.206], [8.147, 7.855, 5.856], [7.968, 3.675, 6.236], [6.979, 1.038, 6.528], [7.304, 10.127, 7.349], [0.938, 3.677, 15.829], [5.41, 5.41, 10.028], [8.076, 8.483, 18.76], [4.506, 4.257, 7.483], [0.11, 7.644, 7.468], [5.345, 5.358, 8.396], [6.872, 7.3, 12.216], [3.329, 9.028, 7.795], [9.567, 7.525, 5.088], [6.842, 2.643, 6.864], [8.05, 3.282, 10.82], [9.707, 0.639, 13.69], [4.421, 7.749, 13.143], [8.96, 10.181, 12.595], [4.799, 3.988, 10.673], [1.355, 10.307, 14.989], [6.979, 5.538, 10.359], [1.486, 2.971, 12.133], [9.987, 8.957, 12.269], [3.086, 10.065, 11.694], [10.392, 3.623, 23.932], [3.387, 9.222, 18.435], [0.401, 4.925, 14.863], [10.391, 10.313, 22.406], [5.141, 9.195, 22.119], [5.081, 4.749, 18.303], [5.055, 6.253, 19.714], [5.14, 6.473, 21.92], [5.142, 3.943, 22.11], [6.889, 3.624, 23.929], [3.427, 2.436, 19.904], [8.641, 9.198, 22.114], [4.994, 1.104, 19.629], [6.891, 5.062, 22.4], [10.393, 6.429, 23.872], [10.389, 1.18, 23.883], [5.268, 3.787, 15.665], [1.64, 9.193, 22.115], [8.968, 5.696, 18.259], [4.56, 2.073, 17.728], [1.64, 7.721, 23.503], [3.474, 10.428, 20.263], [3.25, 3.733, 18.307], [8.642, 3.948, 22.118], [10.231, 3.962, 16.921], [5.216, 10.004, 18.266], [10.451, 5.338, 20.295], [6.672, 8.696, 17.198], [5.148, 1.222, 21.922], [8.641, 6.476, 21.917], [3.388, 8.869, 23.934], [6.872, 0.501, 20.195], [3.362, 7.696, 19.736], [2.643, 8.359, 16.829], [6.064, 5.396, 16.615], [1.641, 2.474, 23.508], [8.764, 6.956, 19.79], [5.14, 7.722, 23.506], [1.356, 3.078, 18.673], [4.132, 1.55, 14.529], [10.393, 5.06, 22.4], [3.391, 6.426, 23.876], [1.645, 6.47, 21.918], [10.389, 8.87, 23.931], [3.391, 10.307, 22.405], [9.219, 5.839, 16.288], [6.89, 6.43, 23.875], [6.891, 8.871, 23.932], [8.642, 1.228, 21.923], [1.518, 1.376, 19.839], [1.643, 3.941, 22.114], [8.211, 2.896, 18.764], [3.392, 3.621, 23.931], [3.392, 5.059, 22.401], [8.64, 7.726, 23.502], [5.142, 2.476, 23.504], [3.393, 1.179, 23.875], [8.771, 1.16, 19.78], [1.637, 1.221, 21.925], [5.519, 7.248, 18.063], [4.928, 6.572, 15.546], [6.891, 10.313, 22.407], [9.955, 3.867, 18.969], [1.861, 0.041, 18.308], [6.956, 5.844, 20.232], [8.641, 2.475, 23.509], [7.57, 7.0, 16.323], [10.41, 10.473, 20.302], [6.895, 1.181, 23.883], [3.321, 5.131, 20.196], [6.52, 1.411, 15.406], [1.688, 6.526, 19.769], [2.603, 6.442, 14.623], [2.44, 3.629, 16.326], [4.948, 2.077, 16.007], [8.108, 9.876, 16.228], [10.253, 2.475, 20.367], [7.769, 4.454, 15.965], [0.189, 7.756, 19.332], [6.955, 10.238, 14.91], [5.603, 3.151, 13.351], [3.451, 9.953, 14.001], [10.417, 9.375, 17.417], [1.389, 5.607, 13.547], [5.6, 9.324, 15.512], [0.236, 7.188, 16.251], [2.121, 5.782, 17.886], [4.786, 5.209, 13.269], [1.971, 6.819, 16.397], [7.546, 9.932, 13.31], [8.502, 2.18, 16.243], [2.146, 4.179, 12.942]]}, "structure_after_r2SCAN": {"cell_angstrom": [10.5, 10.5, 29.0], "elements": "O O O O O O Si Si O Si Si O Si Si O O O Si O O O O O Si O Si O O O O O O Si O O Si Si Si O Si O O O O Si O O O Si O O Si Si Si O Si O O O Si O Si O O O Si O O O Si O O O Hf O Hf O O Hf O O O O O Hf Hf O O O O O O Hf O Hf O O O O Hf O O O O O O Hf Hf Hf Hf O O Hf O O O Hf Hf O O O Hf O O O Hf Hf Hf O Hf O O O Hf Hf O O Hf O O O O O Hf O O Al O O O O Al La La La Al O O O O Al O La O", "tags": "01001011010111000000111110000110010111011001010100001110001000111111111121122112221212221211211211112221111212112222212221212222212112111211211111111111111111111111", "positions_angstrom": [[6.141, 8.973, 7.362], [10.543, 3.356, 11.866], [9.391, 1.949, 9.121], [10.166, 5.298, 6.315], [1.019, 7.926, 10.016], [6.963, 2.756, 8.474], [8.349, 3.19, 9.239], [0.896, 1.026, 14.099], [1.742, 6.793, 5.543], [4.343, 10.203, 10.558], [8.683, 5.002, 6.922], [8.904, 0.479, 11.166], [8.971, 3.605, 12.191], [4.535, 6.435, 13.993], [5.403, 3.307, 6.516], [3.148, 7.397, 7.72], [1.824, 9.548, 8.045], [3.17, 6.574, 6.316], [3.683, 3.306, 8.494], [4.172, 9.455, 9.111], [5.671, 9.367, 11.118], [8.269, 2.852, 13.399], [9.276, 6.968, 10.675], [3.9, 2.787, 10.002], [4.883, 6.792, 10.635], [0.199, 6.823, 6.066], [8.494, 9.266, 6.638], [4.538, 7.1, 5.587], [6.724, 8.22, 5.066], [4.621, 1.341, 10.259], [1.746, 1.601, 12.858], [7.877, 6.436, 6.7], [0.592, 8.653, 8.632], [2.417, 2.756, 10.636], [10.077, 9.801, 9.115], [9.042, 0.422, 9.573], [10.616, 7.636, 11.338], [5.582, 7.856, 11.677], [7.638, 0.006, 8.876], [8.021, 6.267, 11.38], [9.976, 1.019, 17.742], [3.407, 5.007, 6.567], [8.854, 4.558, 8.495], [0.917, 6.698, 12.34], [5.357, 8.448, 6.005], [8.63, 5.203, 12.441], [4.016, 9.436, 6.347], [0.639, 2.316, 15.089], [8.147, 7.855, 5.856], [7.968, 3.675, 6.236], [6.979, 1.038, 6.528], [7.304, 10.127, 7.349], [1.258, 3.72, 15.669], [5.487, 5.417, 10.016], [8.519, 8.608, 18.605], [4.506, 4.257, 7.483], [0.11, 7.644, 7.468], [5.345, 5.358, 8.396], [7.068, 7.358, 12.089], [3.329, 9.028, 7.795], [9.567, 7.525, 5.088], [6.842, 2.643, 6.864], [8.102, 3.272, 10.834], [9.917, 0.605, 13.631], [4.678, 7.805, 13.06], [9.121, 10.173, 12.546], [4.889, 3.98, 10.64], [1.59, 10.355, 14.921], [7.066, 5.517, 10.309], [1.631, 2.996, 12.028], [10.081, 8.911, 12.203], [3.329, 10.065, 11.77], [10.85, 3.796, 23.748], [3.818, 9.349, 18.252], [0.679, 4.942, 14.694], [10.848, 10.486, 22.223], [5.598, 9.368, 21.935], [5.512, 4.822, 18.154], [5.498, 6.344, 19.54], [5.597, 6.646, 21.736], [5.599, 4.116, 21.926], [7.346, 3.797, 23.745], [3.866, 2.583, 19.726], [9.098, 9.372, 21.93], [5.43, 1.238, 19.46], [7.348, 5.235, 22.216], [10.85, 6.602, 23.688], [10.846, 1.353, 23.7], [5.621, 3.876, 15.506], [2.097, 9.366, 21.931], [9.392, 5.819, 18.096], [4.912, 2.154, 17.548], [2.097, 7.894, 23.32], [3.904, 10.575, 20.076], [3.656, 3.843, 18.107], [9.099, 4.121, 21.934], [10.602, 4.05, 16.788], [5.658, 10.105, 18.14], [10.898, 5.479, 20.117], [7.096, 8.787, 17.09], [5.606, 1.395, 21.739], [9.098, 6.649, 21.733], [3.845, 9.042, 23.75], [7.313, 0.62, 20.032], [3.793, 7.829, 19.537], [3.07, 8.475, 16.619], [6.445, 5.49, 16.453], [2.098, 2.647, 23.324], [9.229, 7.082, 19.613], [5.597, 7.896, 23.322], [1.778, 3.218, 18.516], [4.428, 1.612, 14.384], [10.85, 5.233, 22.216], [3.848, 6.6, 23.692], [2.102, 6.644, 21.734], [10.846, 9.044, 23.747], [3.848, 10.481, 22.222], [9.6, 5.938, 16.118], [7.347, 6.603, 23.691], [7.348, 9.045, 23.748], [9.099, 1.401, 21.739], [1.964, 1.511, 19.656], [2.1, 4.114, 21.93], [8.616, 3.004, 18.624], [3.849, 3.794, 23.747], [3.849, 5.232, 22.217], [9.097, 7.899, 23.318], [5.6, 2.649, 23.321], [3.85, 1.352, 23.691], [9.211, 1.275, 19.601], [2.094, 1.394, 21.742], [5.93, 7.322, 17.891], [5.243, 6.615, 15.396], [7.348, 10.487, 22.224], [10.364, 3.987, 18.819], [2.303, 0.168, 18.114], [7.41, 5.966, 20.057], [9.098, 2.648, 23.325], [7.944, 7.098, 16.154], [10.87, 10.607, 20.118], [7.352, 1.354, 23.699], [3.756, 5.27, 20.029], [6.809, 1.488, 15.275], [2.138, 6.645, 19.587], [2.907, 6.461, 14.47], [2.774, 3.689, 16.124], [5.26, 2.179, 15.838], [8.436, 9.998, 16.084], [10.694, 2.592, 20.194], [8.146, 4.557, 15.848], [0.653, 7.872, 19.115], [7.215, 10.32, 14.827], [5.89, 3.165, 13.179], [3.763, 9.94, 14.091], [10.856, 9.501, 17.214], [1.676, 5.635, 13.414], [5.886, 9.397, 15.459], [0.646, 7.257, 16.089], [2.584, 5.886, 17.703], [5.052, 5.241, 13.102], [2.379, 6.919, 16.239], [7.698, 9.937, 13.225], [8.795, 2.284, 16.11], [2.373, 4.195, 12.776]]}, "run_times": ["melt and quench of 2 cells with the learned potential PET-MAD, 64 runs (164 atoms): 2,289 to 4,539 s each on 4 vCPUs (AMD EPYC, Intel Xeon).", "r²SCAN relaxation, 128 runs (164 atoms): 127 to 995 s each on 16 vCPUs (AMD EPYC, Intel Xeon).", "HSE06 single point, 4 runs (164 atoms): 463 to 758 s each on 16 vCPUs (AMD EPYC)."]}